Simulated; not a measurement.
{"formula": "Mn3O2F4", "space_group": "P2_1/c", "property": "magnetic moments under pressure", "method": {"name": "r²SCAN+U (U = 1.7 eV on Mn), from cells of slightly less and more volume with the shape and atoms relaxed, at 0 K", "program": "dft", "known_error": "In our tests of r²SCAN on three strongly magnetic metals, the net moment's fall with pressure was within 12% of the measured one in two of them, but three times too small in YFe₂, and in 29 crystals whose d ln m/d ln V was 1 or more, another meta-GGA found no magnetic order in half, and typically differed by a factor of two in the rest."}, "notes": ["The remaining notes are on the crystal's structure and ground state.", "r²SCAN+U can choose the wrong magnetic order, or give one to a crystal that really has none."], "caution": "The crystal's structure or ground state is in some doubt; see the notes after the results.", "structure": {"cell": {"a": 4.712, "b": 4.585, "c": 10.596, "beta": 114.76}, "sites": [["Mn", "2a", 0, 0, 0], ["Mn", "4e", 0.3606, 0.0216, 0.3248], ["O", "4e", 0.361, 0.6737, 0.6677], ["F", "4e", 0.0546, 0.7353, 0.3359], ["F", "4e", 0.3066, 0.1979, 0.486]], "relaxed_in": "r²SCAN+U (U = 1.7 eV on Mn)", "starting_structure": "a calculated one from the Materials Project"}, "values": {"log_moment_slope_with_log_volume": 0.11, "hydrostatic_bulk_modulus_GPa": 131}, "ground_state": {"method": "r²SCAN+U", "program": "dft", "energy_above_hull_meV_per_atom": 34, "magnetic_order": "ferromagnetic", "kind_of_order_is_decided_in_this_method": false}, "notes_on_the_results": {"notes": ["With 2% less and more volume (steps of 0.02 in ln V), and the shape and atoms relaxed, in the same magnetic order, the pressure changes by +2.76 and −2.50 GPa, which is a bulk modulus of 131 GPa. Each 1% of volume changes a by 0.31%, b by 0.43% and c by 0.18%, and the angles too.", "The integral of the spin density's size, which is 1.50 μB per atom, changes by −0.22% when squeezed and by +0.22% when stretched, so d ln m/d ln V is 0.11. The net moment doesn't change.", "The remaining notes are on the crystal's structure and ground state.", "The crystal's relaxation began in space group P-1 with 18 atoms in the primitive cell, and ended within 0.03 Å of the higher symmetry of space group P2_1/c.", "The crystal comes out as a metal with its U, which suits insulators: a U favours moments, and an order of charges or orbitals that would open a gap can be missed."]}, "run_times": {"this_property": ["r²SCAN+U relaxation in a fixed cell, 7 runs (18 atoms, 448 k-points, spin-polarised): from 62 s (4 steps) to 4.1 min (5 steps) on 16 vCPUs, summing to 14 min."]}}